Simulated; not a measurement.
{"formula": "Ca4Ag5Sn3", "space_group": "Cm", "property": "electric field gradients and quadrupole couplings", "method": {"name": "r²SCAN", "program": "dft", "known_error": "In our tests on 74 crystals, 83 quadrupole couplings of various elements lay typically 10% from the measured ones, and within 25% four times in five, though small ones can be far off."}, "notes": ["The gradients are for atoms at rest. Vzz is the tensor's principal value of largest size. A coupling is the size of eQVzz/h, for the isotope's tabulated quadrupole moment Q (Stone, IAEA, INDC(NDS)-0833, 2021). A site's number counts its element's sites in the structure's order.", "Spin–orbit coupling is left out, which can move the gradients at and beside Sn. In our tests it moved some heavy elements' by next to nothing, and Bi's in Bi₂Se₃ by over half."], "caution": "Some of these results are doubtful; see the notes after them.", "structure": {"cell": {"a": 11.184, "b": 4.783, "c": 10.976, "beta": 95.72}, "sites": [["Ca", "2a", 0, 0, 0], ["Ca", "2a", 0.209, 0, 0.2796], ["Ca", "2a", 0.5028, 0, 0.4843], ["Ca", "2a", 0.7082, 0, 0.7845], ["Ag", "2a", 0.2068, 0, 0.576], ["Ag", "2a", 0.4164, 0, 0.7884], ["Ag", "2a", 0.4976, 0, 0.1889], ["Ag", "2a", 0.7127, 0, 0.0814], ["Ag", "2a", 0.9183, 0, 0.2789], ["Sn", "2a", 0.2941, 0, 0.9964], ["Sn", "2a", 0.7982, 0, 0.4926], ["Sn", "2a", 0.9976, 0, 0.6961]], "relaxed_in": "r²SCAN", "starting_structure": "a guess, made by putting other elements into a known structure and scaling its cell"}, "values": {"sites": {"Ca1": {"Vzz_1e21_V_per_m2": -0.32, "asymmetry": 0.42, "Vzz_axis": "at 62° to its shortest bond (to Ag)", "isotope": "43Ca", "quadrupole_coupling_size_MHz": 0.316, "highest_NQR_line_MHz": 0.066}, "Ca2": {"Vzz_1e21_V_per_m2": 0.48, "asymmetry": 0.77, "Vzz_axis": "at 61° to its shortest bond (to Ag)", "isotope": "43Ca", "quadrupole_coupling_size_MHz": 0.478, "highest_NQR_line_MHz": 0.096}, "Ca3": {"Vzz_1e21_V_per_m2": -0.49, "asymmetry": 0.15, "Vzz_axis": "at 53° to its shortest bond (to Ag)", "isotope": "43Ca", "quadrupole_coupling_size_MHz": 0.481, "highest_NQR_line_MHz": 0.103}, "Ca4": {"Vzz_1e21_V_per_m2": 0.54, "asymmetry": 0.33, "Vzz_axis": "at 55° to its shortest bond (to Ag)", "isotope": "43Ca", "quadrupole_coupling_size_MHz": 0.537, "highest_NQR_line_MHz": 0.114}, "Ag1": {"Vzz_1e21_V_per_m2": 14.5, "asymmetry": 0.05}, "Ag2": {"Vzz_1e21_V_per_m2": 13.1, "asymmetry": 0.1}, "Ag3": {"Vzz_1e21_V_per_m2": 6.26, "asymmetry": 0.29}, "Ag4": {"Vzz_1e21_V_per_m2": 9.91, "asymmetry": 0.81}, "Ag5": {"Vzz_1e21_V_per_m2": -8.32, "asymmetry": 0.83}, "Sn1": {"Vzz_1e21_V_per_m2": 5.58, "asymmetry": 0.31}, "Sn2": {"Vzz_1e21_V_per_m2": 11.9, "asymmetry": 0.19}, "Sn3": {"Vzz_1e21_V_per_m2": 13.5, "asymmetry": 0.06}}}, "ground_state": {"method": "r²SCAN", "program": "dft", "energy_above_hull_meV_per_atom": 14, "magnetic_order": "none"}, "notes_on_the_results": {"notes": ["At Ag1, Ag2, Ag3, Ag4, Ag5, Sn1, Sn2 and Sn3, a coarser mesh of k-points may change the gradient by up to a quarter, or by 0.04 × 10²¹ V/m² where it is small.", "Where the asymmetry is near 1, Vzz's sign and axis say little."]}, "run_times": {"this_property": ["r²SCAN single point with electric field gradients, 2 runs (12 atoms): 28 s (384 k-points) and 45 s (768 k-points) on 16 vCPUs (AMD EPYC)."]}}